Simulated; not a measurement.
{"material": "amorphous SiO₂/largely crystalline HfO₂ with an oxide layer of Ho", "family": "dipole layers between amorphous silica and largely crystalline hafnia", "design": {"dopant": "Ho", "codopant": null, "share": 50}, "added_cations_1e14_per_cm2": {"Ho": 7.26}, "method": "Learned potentials made this structure. NEP89 quenched the two films, and PET-MAD relaxed them, and then, with every mass set to 25 u, melted the middle of the stack at 5000 K, held it at 3200 K for 4.5 ps, cooled it to 1400 K in 9 ps and then to 100 K, and relaxed it. r²SCAN in our DFT code at 500 eV (PAW, Γ point, dipole correction) then relaxed it for up to 12 steps, towards 0.12 eV/Å. Atoms tagged 0 stayed where the potentials put them, and those tagged 2 moved as one body. The undoped stacks' and crystalline oxides' values were calculated beforehand in our DFT code, with the same PAW files. A threshold shift is the vacuum step of a blank, which is the same stack with a layer of HfO₂, less this stack's. The learned potential is poor for open 4f shells, so it melted Y in place of Ho, and only the DFT relaxation tells the two apart. There Ho is trivalent, with its 4f electrons held in the core, so their levels are left out of the gap.", "check_against_measurements": "This method missed its check: for six elements, differences between mean shifts were 0.32 V off, where 0.25 was allowed and predicting no change gives 0.44. That supports a large change's direction, and not its size. The other quantities are unchecked. No measured shift was compared for Ho.", "limits": "There is no silicon channel, gate metal or fixed charge, and the layer was put at the interface by hand. The potentials have no explicit long-range electrostatics. PET-MAD's energies favour large dipoles more than r²SCAN's do, so it probably exaggerates differences between layers. The slab's free faces can set its gap. The melt's height is fixed by an assumed volume for each oxide, which the added thickness mostly repeats.", "note": "This is one small glass. Its step scatters from glass to glass by 0.6 to 1.2 V, depending on the layer, so only the mean of many is a prediction. A state's shares are as our DFT code divides it among the atoms, and another division would give other shares.", "caution": "Some of these results are doubtful; see the notes after them.", "zero_of_the_shifts": "The blank only adds HfO₂ to HfO₂, which should shift nothing, yet its vacuum step lies 0.26 ± 0.05 V from that of the stack with no layer, for an unknown cause. So the zero of these shifts is unsure by about that much, and those from the blank were mostly more negative than the measured ones.", "threshold_shift_of_all_cells_V": {"mean": -0.288, "standard_error": 0.065, "cells": 128, "mean_from_the_stack_with_no_layer": -0.023}, "r2SCAN": {"vacuum_step_hafnia_less_silica_eV": -1.598, "slab_gap_eV": 4.271, "highest_filled_state_shares": {"O": 0.96, "Si": 0.03, "Hf": 0.0, "Ho": 0.02}, "lowest_empty_state_shares": {"O": 0.41, "Si": 0.0, "Hf": 0.58, "Ho": 0.01}, "threshold_shift_V": 0.831, "largest_force_left_eV_per_angstrom": 0.085, "dopants": {"Ho": {"effective_coordination_number": 5.28, "oxygen_bond_angstrom": 2.26, "share_of_its_oxygens_on_Si": 0.61, "share_of_its_oxygens_on_Hf": 0.48}}, "Si_O_Si_bridges": 38, "oxygens_on_one_Si": 20, "O_O_bonds": 0}, "structure_from_the_learned_potentials": {"cell_angstrom": [10.5, 10.5, 29.0], "elements": "O Si Si O O Si Si O O Si O O O O O O Si Si O O O O O Si O O O O O Si O O Si Si Si O O O O O Si O Si O O Si O Si O O O O O O Si Si Si O Si O Si O O O O O Si Si Si O O O O O Hf O O O O O Hf O Hf O Hf O O O O Hf O O O O O Hf O Hf Hf O Hf O O Hf Hf O O O O Hf O O Hf O O Hf Hf O Hf Hf O Hf Hf O O O Hf O O O O Hf O Hf O O Hf Hf O O O O O O O O Ho Ho Ho Ho Ho Ho Ho O O O O O O Ho O O O O", "tags": "10001001011011011111001100001111101001110010110010011001110010110010011122221221212122121122222112222121121211221221121211111121211221122211111111111111111111111111", "positions_angstrom": [[10.187, 4.745, 11.81], [0.858, 0.258, 6.503], [0.683, 7.931, 6.155], [0.767, 7.976, 7.785], [8.453, 2.8, 10.784], [5.648, 7.048, 6.41], [1.409, 3.101, 6.568], [5.758, 10.48, 13.561], [6.904, 7.275, 5.357], [5.135, 9.814, 14.891], [0.242, 9.223, 12.504], [8.52, 2.298, 8.03], [3.842, 3.208, 9.906], [3.649, 1.038, 9.086], [2.857, 6.079, 7.875], [4.063, 6.197, 14.97], [2.229, 3.541, 16.396], [2.555, 2.285, 9.322], [9.043, 7.524, 11.23], [2.112, 8.268, 9.671], [10.346, 3.455, 6.31], [1.143, 9.414, 5.621], [1.477, 7.524, 15.245], [9.594, 9.053, 11.369], [4.306, 6.373, 5.754], [8.108, 4.556, 6.809], [7.948, 8.412, 7.442], [8.141, 2.042, 5.557], [4.901, 1.275, 11.535], [7.622, 2.606, 9.374], [7.725, 5.196, 11.568], [1.625, 5.655, 10.181], [4.884, 6.926, 11.54], [8.178, 8.204, 5.821], [4.781, 1.829, 10.028], [1.36, 10.481, 8.026], [1.685, 6.778, 5.627], [10.441, 2.045, 12.661], [6.389, 9.434, 9.422], [6.618, 5.617, 14.952], [8.206, 0.493, 6.111], [6.148, 6.028, 7.558], [8.741, 3.969, 11.919], [6.993, 0.261, 7.206], [1.987, 3.779, 12.214], [5.184, 5.308, 14.196], [1.627, 2.932, 8.155], [8.802, 3.104, 6.634], [10.202, 9.487, 9.9], [5.395, 8.51, 7.139], [6.852, 3.969, 9.06], [1.433, 6.324, 12.788], [4.058, 6.539, 10.201], [9.749, 0.4, 6.625], [2.838, 5.842, 6.281], [1.431, 2.206, 12.078], [7.852, 6.554, 10.718], [6.439, 7.327, 11.091], [6.639, 9.308, 7.874], [1.596, 1.596, 5.935], [1.276, 5.16, 11.682], [2.412, 4.269, 5.995], [5.008, 5.727, 12.621], [6.339, 1.639, 9.56], [9.667, 7.594, 5.632], [8.064, 9.692, 5.116], [2.644, 6.691, 9.404], [0.899, 9.18, 8.876], [7.376, 5.182, 8.126], [8.167, 6.165, 9.167], [8.557, 3.757, 13.518], [1.475, 1.923, 10.467], [4.594, 6.502, 22.073], [4.264, 8.252, 23.883], [3.116, 10.002, 23.458], [7.073, 4.752, 23.837], [1.504, 4.731, 15.542], [9.517, 8.255, 23.881], [7.116, 10.005, 21.878], [3.465, 6.281, 18.612], [0.452, 1.252, 22.351], [7.78, 0.952, 18.442], [5.709, 4.751, 22.359], [0.547, 8.206, 20.25], [3.119, 3.002, 23.455], [1.821, 4.757, 23.834], [2.596, 2.161, 15.679], [7.122, 6.496, 21.876], [6.329, 3.435, 17.749], [7.057, 10.004, 19.769], [4.592, 3.002, 22.064], [4.59, 10.005, 22.073], [9.843, 6.506, 22.068], [1.82, 1.252, 23.824], [9.516, 4.757, 23.884], [1.538, 10.0, 19.677], [3.015, 8.544, 19.77], [8.372, 6.502, 23.461], [5.707, 1.254, 22.362], [9.514, 1.248, 23.879], [8.37, 3.003, 23.466], [0.625, 1.249, 20.276], [1.866, 3.006, 21.871], [4.842, 4.657, 18.475], [7.358, 6.762, 19.765], [7.122, 3.003, 21.879], [6.08, 1.276, 20.306], [9.842, 3.006, 22.075], [5.903, 9.621, 18.156], [7.167, 0.089, 16.698], [9.836, 10.002, 22.062], [7.075, 8.252, 23.829], [10.467, 8.515, 16.342], [1.866, 9.999, 21.87], [1.871, 6.502, 21.871], [9.977, 4.761, 18.029], [1.728, 6.698, 19.705], [4.261, 1.257, 23.883], [2.714, 6.469, 16.408], [3.118, 6.501, 23.459], [6.21, 4.725, 20.104], [7.185, 2.835, 19.52], [4.551, 8.15, 18.577], [8.984, 3.533, 19.207], [3.673, 3.547, 19.547], [3.45, 8.351, 16.943], [0.457, 4.756, 22.356], [5.171, 0.607, 15.944], [1.823, 8.254, 23.828], [9.36, 7.067, 15.301], [8.546, 9.136, 16.732], [8.37, 10.002, 23.46], [7.073, 1.256, 23.838], [1.884, 2.772, 19.621], [5.833, 8.205, 20.281], [4.263, 4.748, 23.878], [0.456, 8.256, 22.353], [5.705, 8.253, 22.359], [0.504, 10.056, 15.217], [2.609, 0.969, 18.688], [0.885, 4.799, 20.018], [8.028, 1.269, 15.305], [9.218, 4.368, 16.223], [2.388, 1.212, 12.878], [5.977, 6.632, 18.143], [1.228, 3.351, 17.725], [4.247, 1.733, 13.699], [2.524, 0.094, 16.525], [6.121, 9.805, 11.481], [10.265, 5.373, 14.376], [9.589, 0.465, 13.739], [2.178, 8.42, 13.285], [7.382, 3.445, 15.399], [3.547, 4.392, 16.876], [5.214, 3.661, 14.283], [8.591, 6.192, 18.279], [0.908, 6.479, 17.786], [8.309, 8.47, 19.745], [4.301, 8.297, 12.174], [7.438, 7.116, 16.328], [3.527, 9.694, 14.619], [6.181, 8.778, 15.543], [0.968, 9.499, 17.81], [8.384, 9.994, 11.947]]}, "structure_after_r2SCAN": {"cell_angstrom": [10.5, 10.5, 29.0], "elements": "O Si Si O O Si Si O O Si O O O O O O Si Si O O O O O Si O O O O O Si O O Si Si Si O O O O O Si O Si O O Si O Si O O O O O O Si Si Si O Si O Si O O O O O Si Si Si O O O O O Hf O O O O O Hf O Hf O Hf O O O O Hf O O O O O Hf O Hf Hf O Hf O O Hf Hf O O O O Hf O O Hf O O Hf Hf O Hf Hf O Hf Hf O O O Hf O O O O Hf O Hf O O Hf Hf O O O O O O O O Ho Ho Ho Ho Ho Ho Ho O O O O O O Ho O O O O", "tags": "10001001011011011111001100001111101001110010110010011001110010110010011122221221212122121122222112222121121211221221121211111121211221122211111111111111111111111111", "positions_angstrom": [[10.203, 4.6, 11.687], [0.858, 0.258, 6.503], [0.683, 7.931, 6.155], [0.767, 7.976, 7.785], [8.413, 2.684, 10.738], [5.648, 7.048, 6.41], [1.409, 3.101, 6.568], [5.817, 10.347, 13.494], [6.904, 7.275, 5.357], [5.159, 9.576, 14.75], [0.292, 9.113, 12.417], [8.52, 2.298, 8.03], [3.814, 3.054, 9.943], [3.624, 0.944, 8.973], [2.857, 6.079, 7.875], [4.137, 5.935, 14.756], [2.332, 3.274, 16.15], [2.538, 2.182, 9.277], [9.089, 7.43, 11.2], [2.088, 8.236, 9.701], [10.346, 3.455, 6.31], [1.143, 9.414, 5.621], [1.579, 7.329, 15.061], [9.613, 8.963, 11.322], [4.306, 6.373, 5.754], [8.108, 4.556, 6.809], [7.948, 8.412, 7.442], [8.141, 2.042, 5.557], [4.934, 1.03, 11.422], [7.576, 2.573, 9.329], [7.763, 5.116, 11.502], [1.613, 5.581, 10.093], [4.936, 6.782, 11.455], [8.178, 8.204, 5.821], [4.756, 1.673, 9.955], [1.36, 10.481, 8.026], [1.685, 6.778, 5.627], [10.501, 1.903, 12.646], [6.399, 9.433, 9.417], [6.693, 5.386, 14.782], [8.206, 0.493, 6.111], [6.148, 6.028, 7.558], [8.746, 3.863, 11.82], [6.993, 0.261, 7.206], [1.991, 3.644, 12.096], [5.279, 5.065, 14.0], [1.627, 2.932, 8.155], [8.802, 3.104, 6.634], [10.166, 9.46, 9.86], [5.395, 8.51, 7.139], [6.852, 3.969, 9.06], [1.452, 6.177, 12.68], [4.052, 6.47, 10.145], [9.749, 0.4, 6.625], [2.838, 5.842, 6.281], [1.458, 2.062, 11.987], [7.904, 6.478, 10.67], [6.476, 7.233, 10.997], [6.639, 9.308, 7.874], [1.596, 1.596, 5.935], [1.29, 5.026, 11.572], [2.412, 4.269, 5.995], [5.115, 5.512, 12.436], [6.288, 1.628, 9.43], [9.667, 7.594, 5.632], [8.064, 9.692, 5.116], [2.625, 6.664, 9.385], [0.899, 9.18, 8.876], [7.376, 5.182, 8.126], [8.235, 6.136, 9.121], [8.594, 3.618, 13.404], [1.43, 1.772, 10.38], [4.745, 6.178, 21.807], [4.415, 7.927, 23.618], [3.266, 9.678, 23.192], [7.224, 4.428, 23.572], [1.597, 4.464, 15.311], [9.668, 7.93, 23.615], [7.267, 9.681, 21.612], [3.604, 5.994, 18.356], [0.603, 0.928, 22.086], [7.918, 0.656, 18.198], [5.86, 4.427, 22.094], [0.691, 7.886, 19.993], [3.27, 2.677, 23.19], [1.972, 4.433, 23.568], [2.708, 1.89, 15.445], [7.272, 6.172, 21.61], [6.45, 3.139, 17.477], [7.215, 9.688, 19.508], [4.743, 2.678, 21.799], [4.741, 9.68, 21.808], [9.994, 6.181, 21.802], [1.97, 0.928, 23.558], [9.667, 4.433, 23.618], [1.688, 9.688, 19.433], [3.156, 8.234, 19.52], [8.523, 6.178, 23.195], [5.858, 0.93, 22.097], [9.665, 0.924, 23.614], [8.521, 2.679, 23.2], [0.76, 0.934, 20.017], [2.017, 2.682, 21.606], [4.961, 4.36, 18.199], [7.476, 6.438, 19.498], [7.273, 2.678, 21.614], [6.216, 0.955, 20.044], [9.993, 2.682, 21.81], [6.062, 9.299, 17.912], [7.235, -0.146, 16.461], [9.987, 9.678, 21.797], [7.226, 7.928, 23.564], [10.55, 8.274, 16.122], [2.017, 9.675, 21.605], [2.022, 6.177, 21.606], [10.096, 4.468, 17.794], [1.872, 6.386, 19.454], [4.412, 0.932, 23.618], [2.802, 6.222, 16.177], [3.269, 6.177, 23.193], [6.332, 4.415, 19.839], [7.302, 2.53, 19.265], [4.687, 7.853, 18.319], [9.094, 3.231, 18.957], [3.8, 3.256, 19.276], [3.575, 8.094, 16.709], [0.608, 4.432, 22.091], [5.188, 0.314, 15.861], [1.974, 7.93, 23.562], [9.466, 6.765, 15.145], [8.624, 8.913, 16.404], [8.521, 9.677, 23.194], [7.223, 0.932, 23.573], [2.017, 2.462, 19.37], [5.974, 7.885, 20.021], [4.414, 4.424, 23.613], [0.607, 7.931, 22.087], [5.855, 7.929, 22.094], [0.615, 9.853, 15.058], [2.748, 0.663, 18.448], [1.006, 4.483, 19.773], [8.084, 1.093, 15.126], [9.347, 4.047, 16.006], [2.463, 1.071, 12.715], [6.102, 6.325, 17.875], [1.349, 3.048, 17.482], [4.304, 1.521, 13.57], [2.597, -0.168, 16.309], [6.156, 9.621, 11.477], [10.326, 5.077, 14.211], [9.664, 0.303, 13.671], [2.198, 8.26, 13.132], [7.452, 3.225, 15.251], [3.656, 4.11, 16.626], [5.305, 3.425, 14.089], [8.701, 5.888, 18.008], [1.031, 6.165, 17.566], [8.44, 8.14, 19.451], [4.362, 8.121, 12.153], [7.528, 6.893, 16.099], [3.563, 9.494, 14.43], [6.226, 8.503, 15.302], [1.088, 9.189, 17.59], [8.404, 9.869, 11.945]]}, "notes_on_the_results": {"known_limit": "Where our DFT code holds a lanthanide's 4f shell in the core, it uses pslibrary's PAW files with an added f projector. That projector was set by agreement with VASP, so a repeat in VASP isn't wholly independent. "}, "run_times": ["melt and quench of 2 cells with the learned potential PET-MAD, 64 runs (164 atoms): 2,412 to 5,199 s each on 4 vCPUs (AMD EPYC, Intel Xeon).", "r²SCAN relaxation in our DFT code, 128 runs (164 atoms): 117 to 1,041 s each on 16 vCPUs (AMD EPYC, Intel Xeon).", "HSE06 single point in our DFT code, 4 runs (164 atoms): 493 to 879 s each on 16 vCPUs (AMD EPYC, Intel Xeon)."]}